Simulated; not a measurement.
{"formula": "Tl2MgPu3O12", "space_group": "C2/m", "property": "band gap", "method": {"name": "HSE06, without phonons or spin–orbit coupling", "program": "dft", "known_error": "We have no test on such magnets, and in our tests on four magnetic dioxides of actinides HSE06 missed the measured gap by 0.3 eV on average."}, "notes": ["Whether the gap is direct is judged in the zone of the magnetic cell, which is twice as large as the crystal's primitive cell and folds its bands.", "Spin–orbit coupling, which is left out, may narrow this gap.", "In our tests on 202 insulators with thallium, it took 0.15 eV off the gap in the median, and up to 1.0.", "HSE06 with spin–orbit coupling isn't set up here for magnets.", "The remaining notes are on the crystal's structure and ground state.", "A partly filled 5f shell has several states in r²SCAN, and a calculation can end in one that is up to 0.1 eV per atom above the lowest, with another gap and another ranking of the magnetic orders. An order of the 5f electrons can distort a crystal far more here than it really does: in our tests it strained a cubic one by 3.5%.", "r²SCAN puts the filled 5f levels of plutonium too high and the empty ones too low, so the real gap may be much wider than r²SCAN's, as it was by 1.5 to 2 eV in our tests of three dioxides.", "The ground state's band edges weren't searched for again with spin–orbit coupling, so its gap with that may be too wide. The ground state's two gaps alone don't show whether spin–orbit coupling has inverted the bands.", "r²SCAN can choose the wrong magnetic order, or give one to a crystal that really has none."], "caution": "The crystal's structure or ground state is in some doubt; see the notes after the results.", "values": {"band_gap_eV": 2.56, "gap_type": "indirect, but nearly direct", "least_direct_gap_eV": 2.58, "band_gap_with_spin_orbit_eV": null}, "structure": {"cell": {"a": 12.515, "b": 7.867, "c": 7.281, "beta": 120.56}, "sites": [["Tl", "4i", 0.3404, 0, 0.5064], ["Mg", "2a", 0, 0, 0], ["Pu", "2c", 0, 0, 0.5], ["Pu", "4e", 0.25, 0.25, 0], ["O", "4i", 0.064, 0, 0.3229], ["O", "4i", 0.3175, 0, 0.0697], ["O", "8j", 0.1294, 0.1858, 0.0594], ["O", "8j", 0.133, 0.201, 0.6809]], "relaxed_in": "r²SCAN", "starting_structure": "a calculated one from the Alexandria database"}, "ground_state": {"method": "r²SCAN", "program": "dft", "energy_above_hull_meV_per_atom": 103, "band_gap_eV": 0.94, "band_gap_with_spin_orbit_eV": 0.69, "magnetic_order": "antiferromagnetic", "kind_of_order_is_decided_in_this_method": false}, "notes_on_the_results": {"notes": ["The remaining notes are on the crystal's structure and ground state.", "The crystal's relaxation began in space group R-3m with 18 atoms in the primitive cell, and didn't keep that symmetry.", "The ground state's moments on plutonium are the spins alone, without the orbital moments that spin–orbit coupling brings. The real moments on plutonium, and their order, may be quite different, or they may vanish.", "The magnetic order is undecided, since the lowest states are too close to rank with confidence.", "The gap depends on the order: in r²SCAN and on the same k-points, another state, with a net moment of 4.0 μB per formula unit, has a gap that is 0.12 eV narrower.", "Against the structure on which the magnetic orders were first compared, the lowest one's relaxation strains the crystal by up to 1.3% and shifts atoms by up to 0.69 Å."]}, "run_times": {"this_property": ["HSE06 single point with band energies, 2 runs (36 atoms, 12 k-points, bands at 7 k-points, spin-polarised): 13 to 16 min each on 32 vCPUs.", "PBEsol+U single point, 2 runs (36 atoms, 4 k-points, spin-polarised): 33 to 57 s each on 4 vCPUs (Intel Xeon).", "PBEsol+U search for the lowest filling of the orbitals (36 atoms, 4 k-points, spin-polarised, light settings): 2.9 min on 4 vCPUs (Intel Xeon).", "Together these used 16 vCPU-hours."]}}